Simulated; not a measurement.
{"formula": "ScAl2", "space_group": "Fd-3m", "property": "vacancy", "of": {"defect": "Sc vacancy", "charge": 0}, "method": {"name": "r²SCAN supercell, relaxed in a fixed cell", "program": "dft", "known_error": "In 25 pure metals the vacancy's energy was 0.3 eV from the measured one on average and up to 1.1 eV off; no alloy or metallic compound was checked, and of magnetic compounds only two oxides, whose O vacancies were 0.3 and 0.9 eV too high."}, "notes": ["It is in a supercell of 48 atoms that repeats every 10.7 Å.", "In the compound the chemical potential of Sc is at most its element's, and wherever it is lower, the vacancy costs less by as much."], "caution": "The crystal's structure or ground state is in some doubt; see the notes after the results.", "values": {"formation_energy_with_its_atom_put_in_its_element_eV": 2.81, "the_same_with_no_atom_moved_eV": 2.95, "element_as": "hcp Sc (space group P6_3/mmc, ferromagnetic in r²SCAN, unlike the real metal; the moments lower that metal by about 40 meV per Sc atom)", "change_of_net_moment_muB": 0.0}, "structure": {"origin_choice": 2, "cell": {"a": 7.556}, "sites": [["Sc", "8a", 0.125, 0.125, 0.125], ["Al", "16d", 0.5, 0.5, 0.5]], "relaxed_in": "r²SCAN", "starting_structure": "a calculated one from the Materials Project"}, "ground_state": {"method": "r²SCAN", "program": "dft", "energy_above_hull_meV_per_atom": 0, "magnetic_order": "none"}, "notes_on_the_results": {"notes": ["Relaxing moves the nearest atoms: 12 Al by 0.04 Å outwards; 4 Sc by 0.09 Å inwards.", "A learned potential (PET-OMat) gave DFT its first guess, and found no other low minimum by pushing the atoms around this vacancy.", "The remaining notes are on the crystal's structure and ground state.", "Learned potentials relaxed some other structures of this formula and put them higher, and DFT didn't calculate them, so one may still be lower."]}, "run_times": {"this_property": ["The learned potential PET-OMat, relaxations of a supercell with a vacancy (47 atoms, 1 defect position): 30 s on 16 vCPUs (Intel Xeon).", "r²SCAN relaxation in a fixed cell, 2 runs (16 k-points, 3 steps): 14 s (47 atoms) and 14 s (48 atoms) on 16 vCPUs (AMD EPYC).", "r²SCAN single point, 3 runs (47 atoms): from 18 s (16 k-points, spin-polarised) to 31 s (6×6×6 k-mesh) on 16 vCPUs (AMD EPYC), summing to 67 s.", "r²SCAN single point, 3 runs: from 5 s (6 atoms, 128 k-points) to 17 s (47 atoms, 16 k-points) on 4 vCPUs (AMD EPYC), summing to 29 s.", "Together these used 35 vCPU-minutes.", "Its runs, timed or not, include those on the perfect crystal, but not any shared ones behind its element's energy."]}}